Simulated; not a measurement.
{"title": "the dangling bond of (*C)₃Si• taking F from PF₅, on 4H-SiC(0001), with one H on each top Si atom", "sort": "a dangling bond's halogenation", "process": "chemical etching, by neutral molecules or atoms in a vacuum, with no ions, light or solvent", "equation": "(*C)₃Si• + PF₅(g) → (*C)₃SiF + PF₄(g)", "notation": "A star marks an atom that is bound to the rest of the solid, a dot a dangling bond, and (g) one molecule or atom in the gas.", "surface": "4H-SiC(0001), with one H on each top Si atom. On the reacting Si atom, H was taken off, which leaves a dangling bond.", "molecules": ["PF₅, phosphorus pentafluoride"], "series": [{"series": "A dangling bond takes a halogen from a molecule (the surface: 4H-SiC(0001), with one H on each top Si atom; the site: 1; the atom's end groups: none; the atom's bonds to the solid: 3)", "what_changes": "the etchant", "here": "PF₅"}, {"series": "A dangling bond takes a halogen from a molecule (the etchant: PF₅; the atom's end groups: none; the atom's bonds to the solid: 3)", "what_changes": "the surface and its site", "here": "4H-SiC(0001), with one H on each top Si atom; site 1; (*C)₃Si"}], "method": {"slab": "The slab was cut from the bulk crystal, with 4 bilayers and an H-capped back. The lowest bilayer and its H are held. For this record DFT relaxed all but the 36 held atoms of the slab's 119 (Si₄₈C₄₈H₂₃), in a periodic cell of 10.65 by 10.65 Å at 120° (0.98 nm²) that is 27.5 Å high. The cell's sides and the held atoms' places were set beforehand, with our DFT code, another plane-wave PAW code.", "dft": "Plane-wave PAW DFT in VASP 6.6.1, with a cutoff of 500 eV, the Γ point alone, Gaussian smearing of 0.01 eV and a dipole correction. Each gas is one molecule in a box, at the same cutoff. The PAW datasets are VASP's C_GW_new, F_GW_new, H_GW, P_h and Si, whose projectors are applied in real space on slabs. Structures were converged on r²SCAN+rVV10's own forces, to 0.03 eV/Å unless a doubt says otherwise, by our optimiser, in which a learned potential only chooses the next point. Each energy is then a single point from a fresh start, with its total moment held at a whole number. Where a closed shell on a slab had orbitals that polarise easily, or a narrow gap, a start with opposed moments was tried too, and a triplet if that won, if the gap was narrow or, in r²SCAN+rVV10, if one atom had filled and empty levels close together. A molecule with a small gap was tried at other total moments. Other methods began from r²SCAN+rVV10's moments, and on a slab kept an open shell's total. The lowest state is given, and that search can miss a lower one. The values in HSE06-D3(BJ), rev-vdW-DF2 and RPBE are such single points on r²SCAN+rVV10's structures, and not those methods' own minima or saddles. RPBE has no dispersion term, so can put a state that dispersion binds, as it does a large adsorbed molecule, far too high. Short launches in RPBE start each run, seed its spins, and print the charges of r²SCAN+rVV10's orbitals, which they then hold still. Their energies and forces, of which VASP can warn, aren't used. HSE06's exact exchange is on VASP's coarser grid (PRECFOCK = Fast), which by an estimate puts about 1% of such cases off by 0.02 to 0.05 eV, or over 10% of a small value.", "search": "Paths were searched with the potential PET-MAD (PET-MAD-S 1.6, learned from r²SCAN without spin), with D3(BJ) added. From 1 choice of reacting atoms it relaxed 125 poses with the bonds half made, tried to climb from 24 of them to saddles, and drove the bonds from 10 other starts, and found 20 paths, repeats included. 3 of the lowest paths were then tried in DFT. The record gives one that runs downhill from the gas if there is one, and otherwise the lowest, preferring those without side reactions. Each saddle has a negative curvature in DFT, and was followed down on both sides. A lower path, or another reaction altogether, may exist. Any barrier between the gas and the path's start wasn't searched for in DFT. Beside those counts, a second search from 33 new starts, with another learned potential, offered DFT one further path. The lowest product was also sought by a second search, from new starts.", "clusters": "A value “on a cluster” is the slab's in HSE06-D3(BJ), plus the named method's less HSE06-D3(BJ)'s on C3H9F5PSi, which is cut from each structure around the reacting atoms, with H on its 9 cut bonds. A gas is its own cluster. Those runs are PySCF's, all-electron and scalar-relativistic (X2C), with density fitting and no counterpoise correction. The functionals are in x2c-TZVPPall with added diffuse functions, and the VV10 and rVV10 terms are evaluated on densities that were converged without them. Whatever the cluster leaves out, such as most of a molecule's binding by dispersion, stays the hybrid's. As a test of the cut, the change from r²SCAN+rVV10 to HSE06-D3(BJ) in the barrier differs by 0.03 eV between cluster and slab, or 4% of that value. In six steps of deposition, ωB97M-V's values on a cluster lay a mean 0.07 eV (6%) from its values on the whole slab in our DFT code, mostly binding more, and 0.19 eV (25%) for one adsorption.", "zero_point_terms": "They are harmonic, from the vibrations of 10 atoms at and around the reacting bonds, with all the others held. DFT's are from central differences of 0.03 Å, which soften the turning of an X–H, so that a free H₂'s or HF's reads up to about 200i cm⁻¹. "}, "known_errors": ["For five abstractions of H from silanes and germane by H or Br atoms in the gas, whose measured activation energies are 0.03 to 0.22 eV, r²SCAN+rVV10 and HSE06-D3(BJ) gave no barrier, and CCSD(T) on r²SCAN+rVV10's paths was 67% too low, so all missed our mark. These checks, and any counts of repeated searches, are from calculations in our DFT code, another code. The quickest 26 of 28 steps that were searched afresh in both codes had the same sort of outcome, though in one a search found only a part of the path. Their r²SCAN+rVV10 barriers and other energies differed by a mean 0.018 eV (under 2%), and by at most 0.05 eV but for two reaction energies (0.13 and 0.28 eV), whose searches probably found different products. The other 2 weren't compared.", "In a random 44 steps with a whole barrier, a harder search from another seed moved that by a mean 0.04 eV (3%), and lowered no highest saddle by over 0.05 eV, but in two it found only a barrier 0.3 or 0.5 eV (5 or 48%) higher. Of eight with a partial or stray path, it lowered one by 1.05 eV (75% of those barriers' mean). Of 11 with no barrier, it gave a saddle in one. ", "Energies are electronic ones, extrapolated to no smearing, with no zero-point, thermal or entropy terms and no spin–orbit coupling. They hold for this slab and coverage, and the slab's size wasn't varied for this case."], "doubts": ["Semilocal DFT spreads an unpaired electron too widely, which usually lowers a radical's barriers, and can remove them."], "reacting_bonds": {"mechanism_searched": "The reacting Si atom takes F from the molecule, whose rest leaves as a radical.", "site_and_mechanism": "directly", "bonds_to_form": ["Si85–F121"], "bonds_to_break": ["F121–P120"]}, "outcome": "One saddle was found on the path.", "values": [{"quantity": "barrier", "definition": "The energy of the saddle less that of the path's start.", "eV": {"r²SCAN+rVV10": 0.71, "HSE06-D3(BJ)": 0.84, "rev-vdW-DF2": 0.45, "RPBE": 0.65, "ωB97M-V on a cluster": 0.96}, "agreement": "The slab's 3 methods with dispersion span 0.39 eV, or 55% of r²SCAN+rVV10's value.", "zero_point_term_to_add_eV": {"r²SCAN+rVV10": -0.06}}, {"quantity": "saddle's energy from the gas", "definition": "The energy of the saddle less that of the reactants apart. It's negative where the saddle lies below the gas's level.", "eV": {"r²SCAN+rVV10": 0.49, "HSE06-D3(BJ)": 0.58, "rev-vdW-DF2": 0.25, "RPBE": 0.72, "ωB97M-V on a cluster": 0.73}, "agreement": "The slab's 3 methods with dispersion agree on the sign, and span 0.33 eV, or 67% of r²SCAN+rVV10's value. RPBE, without dispersion, has the same sign as r²SCAN+rVV10.", "zero_point_term_to_add_eV": {"r²SCAN+rVV10": -0.06}}, {"quantity": "reverse barrier", "definition": "The energy of the saddle less that of the path's end.", "eV": {"r²SCAN+rVV10": 1.8, "HSE06-D3(BJ)": 1.91, "rev-vdW-DF2": 1.61, "RPBE": 1.78, "ωB97M-V on a cluster": 2.18}, "agreement": "The slab's 3 methods with dispersion span 0.30 eV, or 17% of r²SCAN+rVV10's value.", "zero_point_term_to_add_eV": {"r²SCAN+rVV10": -0.02}}, {"quantity": "largest rise", "definition": "Each method's own largest rise from one state to a later one, between the reactants and the products, among the states that it calculated. In r²SCAN+rVV10 it's from the path's start to the saddle.", "eV": {"r²SCAN+rVV10": 0.71, "HSE06-D3(BJ)": 0.84, "rev-vdW-DF2": 0.45, "RPBE": 0.72, "ωB97M-V on a cluster": 0.96}, "agreement": "The slab's 3 methods with dispersion span 0.39 eV, or 55% of r²SCAN+rVV10's value.", "zero_point_term_to_add_eV": {"r²SCAN+rVV10": -0.06}}, {"quantity": "adsorption energy", "definition": "The energy of the path's start less that of the reactants apart. It's negative where the gas binds, before it reacts. Only places near the reacting sites were searched.", "eV": {"r²SCAN+rVV10": -0.22, "HSE06-D3(BJ)": -0.26, "rev-vdW-DF2": -0.2, "RPBE": 0.07, "ωB97M-V on a cluster": -0.22}, "agreement": "The slab's 3 methods with dispersion agree on the sign, and span 0.06 eV, or 27% of r²SCAN+rVV10's value. RPBE, without dispersion, has the opposite sign to r²SCAN+rVV10.", "zero_point_term_to_add_eV": {"r²SCAN+rVV10": 0.0}}, {"quantity": "reaction energy", "definition": "The energy of the products apart less that of the reactants apart. It's negative where the step releases energy. The surface after was relaxed from this path's end, and may not be in its lowest form.", "eV": {"r²SCAN+rVV10": -1.06, "HSE06-D3(BJ)": -1.05, "rev-vdW-DF2": -1.13, "RPBE": -1.11, "ωB97M-V on a cluster": -1.16}, "agreement": "The slab's 3 methods with dispersion agree on the sign, and span 0.08 eV, or 8% of r²SCAN+rVV10's value. RPBE, without dispersion, has the same sign as r²SCAN+rVV10.", "zero_point_term_to_add_eV": {"r²SCAN+rVV10": -0.04}}, {"quantity": "reaction energy before anything leaves", "definition": "The energy of the path's end less that of the reactants apart.", "eV": {"r²SCAN+rVV10": -1.31, "HSE06-D3(BJ)": -1.33, "rev-vdW-DF2": -1.36, "RPBE": -1.06, "ωB97M-V on a cluster": -1.45}, "agreement": "The slab's 3 methods with dispersion agree on the sign, and span 0.05 eV, or 4% of r²SCAN+rVV10's value. RPBE, without dispersion, has the same sign as r²SCAN+rVV10.", "zero_point_term_to_add_eV": {"r²SCAN+rVV10": -0.04}}, {"quantity": "desorption energy of what leaves", "definition": "The energy of the products apart less that of the path's end. It includes the surface's relaxation afterwards, and no barrier to it was searched for.", "eV": {"r²SCAN+rVV10": 0.25, "HSE06-D3(BJ)": 0.28, "rev-vdW-DF2": 0.23, "RPBE": -0.05, "ωB97M-V on a cluster": 0.28}, "agreement": "The slab's 3 methods with dispersion agree on the sign, and span 0.05 eV, or 20% of r²SCAN+rVV10's value. RPBE, without dispersion, has the opposite sign to r²SCAN+rVV10.", "zero_point_term_to_add_eV": {"r²SCAN+rVV10": -0.01}}], "rate_constants": {"about": "log₁₀ of rates in s⁻¹ over one saddle at one site, by harmonic transition-state theory. Each takes its method's energies, and r²SCAN+rVV10's quantum vibrations of the atoms that the zero-point terms cover, with those under 50 cm⁻¹ raised to that. The spread is that of the methods with dispersion. It isn't the whole error, since tunnelling, other paths, anharmonic motion and the other atoms' entropy are left out. None is given where a barrier is too low for the theory, or from a molecule that the method binds by under 3kT. They haven't been checked against measurements, and aren't rates of growth or etching.", "tables": [{"of": "From the gas over the saddle. It's for a free site and an ideal gas at 1 Torr, and holds while adsorbed molecules mostly desorb again. None is given where they would mostly fill the site.", "rates": [{"celsius": 25, "log10_per_second": {"r²SCAN+rVV10": -6.1, "HSE06-D3(BJ)": -7.6, "rev-vdW-DF2": -2.0, "RPBE": -10.0, "ωB97M-V on a cluster": -10.2}, "spread_in_decades": 8.2}, {"celsius": 250, "log10_per_second": {"r²SCAN+rVV10": -2.4, "HSE06-D3(BJ)": -3.2, "rev-vdW-DF2": 0.0, "RPBE": -4.6, "ωB97M-V on a cluster": -4.7}, "spread_in_decades": 4.7}, {"celsius": 600, "log10_per_second": {"r²SCAN+rVV10": -0.1, "HSE06-D3(BJ)": -0.6, "rev-vdW-DF2": 1.3, "RPBE": -1.4, "ωB97M-V on a cluster": -1.5}, "spread_in_decades": 2.8}]}, {"of": "From the path's start over the saddle. The molecule can desorb instead, so this doesn't rank gases by how readily they react.", "rates": [{"celsius": 25, "log10_per_second": {"r²SCAN+rVV10": 1.4, "HSE06-D3(BJ)": -0.8, "rev-vdW-DF2": 5.9, "RPBE": null, "ωB97M-V on a cluster": -2.7}, "spread_in_decades": 8.6}, {"celsius": 250, "log10_per_second": {"r²SCAN+rVV10": 6.3, "HSE06-D3(BJ)": 5.0, "rev-vdW-DF2": 8.8, "RPBE": null, "ωB97M-V on a cluster": 3.9}, "spread_in_decades": 4.9}, {"celsius": 600, "log10_per_second": {"r²SCAN+rVV10": null, "HSE06-D3(BJ)": 8.2, "rev-vdW-DF2": null, "RPBE": null, "ωB97M-V on a cluster": null}}]}, {"of": "Backwards from the path's end over the saddle. The molecule can desorb instead, so this doesn't rank gases by how readily they react.", "rates": [{"celsius": 25, "log10_per_second": {"r²SCAN+rVV10": -17.9, "HSE06-D3(BJ)": -19.7, "rev-vdW-DF2": -14.6, "RPBE": null, "ωB97M-V on a cluster": -24.3}, "spread_in_decades": 9.7}, {"celsius": 250, "log10_per_second": {"r²SCAN+rVV10": -4.9, "HSE06-D3(BJ)": -5.9, "rev-vdW-DF2": -3.0, "RPBE": null, "ωB97M-V on a cluster": -8.5}, "spread_in_decades": 5.5}, {"celsius": 600, "log10_per_second": {"r²SCAN+rVV10": 2.0, "HSE06-D3(BJ)": 1.4, "rev-vdW-DF2": null, "RPBE": null, "ωB97M-V on a cluster": -0.2}}]}]}, "notes": ["A separate search over sites and conformers found no product of this equation alone that lies more than 0.05 eV below this path's."], "states": {"about": "All of these are r²SCAN+rVV10's, unless a key names another method. An atom's number is its place in the cell, and a bonded neighbour is any atom within about 1.3 times the sum of the covalent radii, which at a saddle can be a mere contact. Energies count from the surface before the step, with any arriving gas far away. An imaginary wavenumber is from DFT's curvature along a direction that the optimiser's model gave, so its size is roughly a lower limit. An atom's moment is that within its Voronoi cell. A slab's gap and edges are those of the whole thin slab at its k-points, surface states and underside included, so they aren't the material's own. Where a molecule has no bound empty level, its LUMO is a state of its box. The dipole is the whole cell's, and is positive where its positive end is on top. Bader's charges are from VASP's smooth valence density, in basins that critic2 found, and in tests lay up to 0.23 e from those of our DFT code (about 6% of Si's, and 10% of H's). ", "in_order": [{"state": "the surface before the step", "is": "a minimum", "bonded_neighbours_Å": {"Si85": "C82 1.88, C73 1.88, C83 1.88"}, "bader_charges_e": {"Si85": 2.06}, "moments_muB": {"cell": 1.0, "Si85": 0.64}, "gap_eV": {"r²SCAN+rVV10": 1.74, "HSE06-D3(BJ)": 2.21}, "band_edges_from_the_vacuum_eV": {"r²SCAN+rVV10": {"highest_filled": -5.37, "lowest_empty": -3.63}, "HSE06-D3(BJ)": {"highest_filled": -5.63, "lowest_empty": -3.42}}, "dipole_e_Å": -1.04}, {"state": "the arriving gas", "is": "a molecule of PF₅", "lengths_Å": {"F121–P120": 1.54}, "bonded_neighbours_Å": {"P120": "F121 1.54, F124 1.54, F123 1.54, F125 1.58, F122 1.58", "F121": "P120 1.54"}, "bader_charges_e": {"P120": 3.9, "F121": -0.78}, "homo_lumo_gap_eV": {"r²SCAN+rVV10": 9.72, "HSE06-D3(BJ)": 10.9}}, {"state": "the path's start", "is": "a minimum", "energy_eV": -0.22, "lengths_Å": {"Si85–F121": 3.94, "F121–P120": 1.54}, "bonded_neighbours_Å": {"Si85": "C73 1.88, C82 1.88, C83 1.88", "P120": "F123 1.54, F121 1.54, F124 1.54, F122 1.58, F125 1.58", "F121": "P120 1.54"}, "bader_charges_e": {"Si85": 2.07, "P120": 3.89, "F121": -0.79, "sum over the atoms from the gas": -0.04}, "moments_muB": {"cell": 1.0, "Si85": 0.62}, "gap_eV": {"r²SCAN+rVV10": 1.74, "HSE06-D3(BJ)": 2.22}, "dipole_e_Å": -1.04}, {"state": "the saddle", "is": "a saddle", "energy_eV": 0.49, "lengths_Å": {"Si85–F121": 2.27, "F121–P120": 1.71}, "angles_deg": {"P120–F121–Si85": 160}, "imaginary_wavenumber_per_cm": 375, "bonded_neighbours_Å": {"Si85": "C82 1.86, C73 1.86, C83 1.86, F121 2.27", "P120": "F124 1.54, F123 1.57, F122 1.59, F125 1.59, F121 1.71", "F121": "P120 1.71, Si85 2.27"}, "bader_charges_e": {"Si85": 2.42, "P120": 3.59, "F121": -0.82}, "moments_muB": {"cell": 1.0, "Si85": 0.31, "P120": 0.24}, "gap_eV": {"r²SCAN+rVV10": 0.93, "HSE06-D3(BJ)": 1.22}, "dipole_e_Å": -1.36}, {"state": "the path's end", "is": "a minimum", "energy_eV": -1.31, "lengths_Å": {"Si85–F121": 1.62, "F121–P120": 2.75}, "bonded_neighbours_Å": {"Si85": "F121 1.62, C83 1.86, C82 1.86, C73 1.86", "P120": "F123 1.55, F124 1.55, F125 1.61, F122 1.61", "F121": "Si85 1.62"}, "bader_charges_e": {"Si85": 2.91, "P120": 3.12, "F121": -0.87}, "moments_muB": {"cell": 1.0, "P120": 0.58, "F122": 0.16, "F125": 0.16}, "gap_eV": {"r²SCAN+rVV10": 2.69, "HSE06-D3(BJ)": 3.23}, "dipole_e_Å": -1.27}, {"state": "the surface after the step", "is": "a minimum", "lengths_Å": {"Si85–F121": 1.61}, "bonded_neighbours_Å": {"Si85": "F121 1.61, C73 1.86, C82 1.86, C83 1.86", "F121": "Si85 1.61"}, "bader_charges_e": {"Si85": 2.92, "F121": -0.86}, "gap_eV": {"r²SCAN+rVV10": 2.82, "HSE06-D3(BJ)": 3.42}, "band_edges_from_the_vacuum_eV": {"r²SCAN+rVV10": {"highest_filled": -6.31, "lowest_empty": -3.49}, "HSE06-D3(BJ)": {"highest_filled": -6.71, "lowest_empty": -3.29}}, "dipole_e_Å": -1.14}, {"state": "the leaving gas", "is": "a molecule of PF₄", "bonded_neighbours_Å": {"P120": "F123 1.55, F124 1.55, F122 1.61, F125 1.61"}, "bader_charges_e": {"P120": 3.12}, "moments_muB": {"molecule": 1.0, "P120": 0.6, "F122": 0.17, "F125": 0.17}, "homo_lumo_gap_eV": {"r²SCAN+rVV10": 2.86, "HSE06-D3(BJ)": 3.7}}]}, "structures": {"about": "Positions in Å of the reacting groups and the atoms that hold them, with the vacuum along +z. The minima and saddles are r²SCAN+rVV10's. The slab is periodic in its plane, so two bonded atoms may be printed a cell apart.", "the path's start": "C73 -0.88 4.61 14.65; C82 -3.55 3.07 14.65; C83 -3.56 6.16 14.65; Si85 -2.66 4.61 15.25; P120 -2.98 3.99 19.53; F121 -1.85 3.21 18.83; F122 -2.05 5.27 19.59; F123 -3.06 3.97 21.07; F124 -4.03 4.80 18.74; F125 -3.91 2.71 19.45", "the saddle": "C73 -0.88 4.61 14.66; C82 -3.56 3.07 14.66; C83 -3.56 6.16 14.65; Si85 -2.67 4.61 15.17; P120 -2.74 4.55 19.10; F121 -2.43 4.37 17.42; F122 -1.51 5.56 19.13; F123 -2.67 4.39 20.66; F124 -3.85 5.61 18.96; F125 -3.67 3.26 18.98", "the path's end": "C73 -0.89 4.61 14.65; C82 -3.55 3.08 14.65; C83 -3.55 6.15 14.65; Si85 -2.66 4.61 15.21; P120 -2.43 4.54 19.56; F121 -2.66 4.61 16.83; F122 -1.26 5.63 19.32; F123 -2.32 4.54 21.11; F124 -3.57 5.55 19.30; F125 -3.38 3.25 19.47"}, "notes_on_the_results": {"doubts": ["It ends on a hexagonally stacked bilayer, which is one of this polytype's two sorts of terrace."]}, "run_times": ["search for the step's paths with the learned potential PET-MAD and D3(BJ) (125 atoms): 4,444 s on 16 vCPUs (AMD EPYC).", "starts for a second search with the learned potential PET-MAD and D3(BJ) (125 atoms): 365 s on 8 vCPUs (AMD EPYC).", "searches for saddles and their ends with a learned potential, and not DFT (125 atoms): 29 s on one shared H100.", "single points on a second search's paths with the learned potential PET-MAD and D3(BJ) (125 atoms): 113 s on 4 vCPUs (AMD EPYC).", "search for the lowest product with the learned potential PET-MAD and D3(BJ) (125 atoms): 163 s on 16 vCPUs (Intel Xeon).", "first guesses at the step's saddles with the learned potential PET-MAD and D3(BJ) (125 atoms): 324 s on 16 vCPUs (AMD EPYC).", "relaxations with a learned potential, and not DFT (120 atoms): 8 s on one shared H100.", "checks of the proposed structures with the learned potential PET-MAD and D3(BJ) (125 atoms): 61 s on 8 vCPUs (Intel Xeon).", "single points of a molecule or a capped cluster in HSE06-D3(BJ), ωB97M-V, r²SCAN+rVV10, in a triple-zeta basis, in PySCF, 7 runs (5 to 19 atoms): 47 to 595 s each on 8 vCPUs (AMD EPYC, Intel Xeon)."]}